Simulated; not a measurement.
{"formula": "ZnGeP2", "space_group": "I-42d", "property": "the optical frequencies, with the atoms that move in each", "method": {"name": "lattice dynamics at Γ, starting from the crystal as relaxed in PBE0", "program": "our DFT code", "run_in": "PBE0", "as_run": ["Our DFT code calculated the vibrations at Γ by perturbation theory in PBE0, for the relaxed crystal. The force constants come from a coarser k-mesh than usual, and are corrected by the change that r²SCAN shows between the two."], "in_general": "The harmonic frequencies at the zone centre of the primitive cell are calculated in the ground state's own method and magnetic order, for a metal or an insulator. They leave out the longitudinal shift, anharmonicity and the rest of the zone, so they can't show that a crystal is stable. Against 15 or more crystals' measurements, r²SCAN's and HSE06's highest frequency was typically 2 or 3% off, more if soft. Our DFT code gives the force constants, or VASP the forces on displaced atoms, from which our own scripts take them. The scripts impose the crystal's symmetry and the acoustic sum rule, and find the modes."}, "notes": ["Our DFT code calculated the vibrations at Γ by perturbation theory in PBE0, for the relaxed crystal. The force constants come from a coarser k-mesh than usual, and are corrected by the change that r²SCAN shows between the two."], "values": {"lowest_optical_vibration_at_Γ_in_cm⁻¹": 101, "highest_vibration_at_Γ_without_the_longitudinal_shift_in_cm⁻¹": 406}, "structure": {"cell": {"a": 5.47, "c": 10.725}, "sites": [["Zn", "4a", 0, 0, 0], ["Ge", "4b", 0, 0, 0.5], ["P", "8d", 0.2574, 0.25, 0.125]], "relaxed_in": "PBE0", "starting_structure": "a measured one from the Crystallography Open Database"}, "notes_on_the_results": {"notes": ["Optical vibrations at Γ in cm⁻¹, each with the element that has the largest share of its kinetic energy: 101 (×2, 64% Zn), 124 (50% Zn), 125 (68% Zn), 147 (×2, 53% Ge), 206 (×2, 51% Zn), 249 (68% Ge), 322 (100% P), 327 (×2, 81% P), 331 (100% P), 340 (76% P), 371 (100% P), 371 (×2, 71% P), 390 (×2, 75% P), 392 (86% P), 406 (81% P). In a polar crystal these are the transverse frequencies.", "Each element's frequency in cm⁻¹, if one of its atoms moved in every primitive cell, all in step, with the other atoms held, as a root mean square over sites and directions: Zn 175, Ge 229 and P 332. The root mean square of all the frequencies at Γ, with the three acoustic ones as zero, is 275 cm⁻¹."]}, "run_times": {"this_calculation": ["Our DFT code, PBE0 DFPT Γ-point phonons with their ground state (8 atoms, 75 k-points): 13 min on 16 vCPUs (Intel Xeon).", "Our DFT code, r²SCAN DFPT Γ-point phonons with their ground state, 2 runs (8 atoms): 59 s (5×5×5 k-mesh) and 84 s (75 k-points) on 16 vCPUs (Intel Xeon).", "Together these used 4.1 vCPU-hours."]}}